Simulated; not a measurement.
{"formula": "Ti3Co2Pd", "space_group": "P4/mmm", "property": "magnetocrystalline anisotropy and orbital moments", "method": {"name": "r²SCAN with spin–orbit coupling, in the projected form, by second variation, summed by tetrahedra", "program": "dft", "known_error": "On 20 ferromagnetic metals in our tests, given their measured structures and orders, it had the measured easy direction for 16 and the anisotropy constant within a factor of two for 10, but another order can reverse its sign. r²SCAN has no unique form for spins that can tilt. On 60 random magnets with small cells, in the DFT code but with smearing, older PAW data and coarser k-meshes, the spin–orbit part in its multicollinear form, which we trust less, differed from the projected form's by a median of 21%, and had the other sign for 6. In the projected form, second variation came within 10% of self-consistent runs for 56 of the 58 of those that had both."}, "notes": ["The anisotropy is for 0 K, and includes the dipolar energy. We haven't tested the orbital moments against measurements.", "An element's sites are numbered as they come in the structure.", "The remaining notes are on the crystal's structure and ground state.", "r²SCAN puts the magnetic metals Cr, Fe and Co too low in energy beside many of their compounds, so one that has been made can seem unstable, most of all where that element is among its competing phases.", "r²SCAN can give a metal moments that are too large, or that the real one lacks, and can choose the wrong order."], "values": {"anisotropy_constant_MJ_per_m3": -0.13, "anisotropy_energy_meV_per_magnetic_atom": -0.035, "easy_plane_at_right_angles_to": "c", "direction_is_clear_of_the_k_point_error": true, "orbital_moments_μB": {"spins along c": {"Ti1": -0.009, "Ti2": 0.005, "Co": 0.043}, "spins along a": {"Ti1": -0.01, "Ti2": 0.003, "Co": 0.042}}}, "structure": {"cell": {"a": 2.953, "c": 9.68}, "sites": [["Ti", "1a", 0, 0, 0], ["Ti", "2g", 0, 0, 0.3128], ["Co", "2h", 0.5, 0.5, 0.1539], ["Pd", "1d", 0.5, 0.5, 0.5]], "relaxed_in": "r²SCAN", "starting_structure": "a calculated one from the Alexandria database"}, "ground_state": {"method": "r²SCAN", "program": "dft", "energy_above_hull_meV_per_atom": 32, "magnetic_order": "antiferromagnetic"}, "notes_on_the_results": {"notes": ["In the calculated order, spins are parallel out to 6.61 Å, and opposed in all of the Co–Co pairs at 6.70 Å and in none at 7.25 Å. The real crystal's pattern can be another.", "Spin–orbit coupling is added to the collinear state by second variation. In r²SCAN the spin moments within atomic spheres are Ti1 ±0.26, Ti2 ±0.08, Co ±1.41 μB.", "The spins lie in the plane at right angles to c. Along c they cost 0.0350 meV per magnetic atom more, so K = −0.133 MJ/m³, to within about 0.010 from the k-points and how they are summed.", "In meV per magnetic atom, the energy along a less that along c is made of −0.0164 from spin–orbit coupling in second variation with smearing, −0.0011 from removing the smearing and −0.0175 from the dipolar fields between the atoms (without a sample's shape). Half the change in each element's spin–orbit energy is Ti +0.0109, Co −0.0182, Pd −0.0085. That splits what two elements cause together equally between them, and would add up to the first part if second order were exact.", "Orbital moments are means over a site's atoms, projected on orthogonalised (Löwdin) atomic orbitals, in second variation, and positive where parallel to the atom's spin.", "The dipolar part is summed over the spin density of the run without spin–orbit coupling. It leaves out each atom's field on itself, taking an atom to be all the points that lie nearest to it. With touching spheres as the atoms, it would be −0.0174 meV per magnetic atom, in place of −0.0175.", "In its projected form, r²SCAN sees the spin density only along the direction that is being tested, so a tilt of the spins away from that direction has no exchange field.", "The finest k-mesh has 1,936 points. The directions' energies are summed on it by tetrahedra, which have no smearing but converge more slowly with the k-mesh. The density, the spin and orbital moments and the elements' shares have a Gaussian smearing of 0.1 eV. The PAW data and the cutoff, of 561 eV, are the defaults of the DFT code."]}, "run_times": {"this_property": ["r²SCAN single point (12 atoms, 242 k-points, spin-polarised): 28 s on 4 vCPUs (Intel Xeon).", "NumPy and SciPy, dipolar sum over the spin density: 6 s on 4 vCPUs (Intel Xeon).", "r²SCAN single point with force-theorem magnetic anisotropy, continued from the converged state, 2 runs (12 atoms, 242 k-points, spin-polarised): 90 s and 4.6 min (1,936-point k-mesh for the non-self-consistent bands) on 4 vCPUs (Intel Xeon).", "Together these used 27 vCPU-minutes."]}}